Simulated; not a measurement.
{"formula": "ScHf2Pd4Ge4", "space_group": "Immm", "property": "orbital make-up of the electronic states", "method": {"name": "r²SCAN, with Löwdin's projections of the states", "program": "our DFT code", "known_error": "In our tests on 61 crystals, our DFT code and VASP agreed within 0.05 eV on a centre and 1 point on a share nine times in ten, but another choice of orbitals often changes a share by 10 to 60% of itself, and typically moves a centre by 0.1 eV, or by 0.3 for an early metal's d and 0.7 for a metal's p."}, "notes": ["Our DFT code projects the states on free atoms' orbitals, made orthogonal by Löwdin's method, and our own script averages over energy, so counts and shares are approximate.", "A shell's centre is the mean energy of the middle 80% of its filled states, over all its element's atoms, and its marks are the means around their 10% and 90% points. Its count includes its share of the bonds, so a formally empty shell has one too.", "Energies are from the Fermi level, and states are counted down to −12 eV, or −17 for Sc 3d, Hf 5d, Ge 4s and Ge 4p. A shell may have gaps between its marks, so its centre is a mean and needn't be a level. Weight in a distant band can pull a mark far out, and the centre too.", "Densities of states are of both spins, and are converged to about 5%, except beside narrow peaks and in dips. Those at the Fermi level are averaged over about 0.1 eV, so beside a steep edge they take in its tail.", "The rest of the states lies in shells that aren't named, such as most elements' outer s, or in no orbital, as between the atoms. Most metals' empty p shells aren't projected on, so their neighbours' counts and shares take in part of that weight.", "The d shell of Sc is wide enough to take in part of the neighbours' states, so its weight in the filled states and at the Fermi level can be too high.", "These states are calculated without spin–orbit coupling, which would split Hf 5d."], "structure": {"cell": {"a": 4.007, "b": 6.976, "c": 13.342}, "sites": [["Sc", "2a", 0, 0, 0], ["Hf", "4j", 0.5, 0, 0.3765], ["Pd", "8l", 0, 0.2953, 0.3253], ["Ge", "4h", 0, 0.1868, 0.5], ["Ge", "4i", 0, 0, 0.2149]], "relaxed_in": "r²SCAN", "starting_structure": "a calculated one from the Open Quantum Materials Database"}, "values": {"filled_shells": {"Sc 3d": {"electrons_per_atom": 1.8, "centre_eV": -1.87, "lower_mark_eV": -6.0, "upper_mark_eV": -0.1}, "Hf 5d": {"electrons_per_atom": 2.9, "centre_eV": -2.79, "lower_mark_eV": -7.6, "upper_mark_eV": -0.5}, "Pd 4d": {"electrons_per_atom": 9.2, "centre_eV": -3.95, "lower_mark_eV": -5.7, "upper_mark_eV": -2.0}, "Ge 4s": {"electrons_per_atom": 1.3, "centre_eV": -9.44, "lower_mark_eV": -11.0, "upper_mark_eV": -4.0}, "Ge 4p": {"electrons_per_atom": 3.1, "centre_eV": -3.62, "lower_mark_eV": -6.3, "upper_mark_eV": -0.8}}, "states_at_the_fermi_level_per_eV_per_atom": 0.45, "mean_states_per_eV_per_atom_in_ranges_from_the_fermi_level": {"−1.5 to 0 eV": 0.46, "−0.3 to 0 eV": 0.57, "0 to 0.3 eV": 0.36, "0 to 1.5 eV": 0.44}, "shares_at_the_fermi_level_percent": {"Pd 4d": 26, "Ge 4p": 24, "Hf 5d": 23, "Sc 3d": 21, "Ge 4s": 1, "the rest": 4}, "states_at_the_fermi_level_per_eV_per_atom_of_its_element": {"Sc 3d": 1.06, "Hf 5d": 0.57, "Pd 4d": 0.33, "Ge 4s": 0.012, "Ge 4p": 0.3}}, "ground_state": {"method": "r²SCAN", "program": "our DFT code", "energy_above_hull_meV_per_atom": 46, "magnetic_order": "none"}, "notes_on_the_results": {"notes": ["Within 1.5 eV of the Fermi level the density of states, per eV and atom and averaged over about 0.1 eV, is highest (0.76) at +1.10 eV. Within 1.5 eV of the Fermi level it is lowest (0.27) at +0.65 eV."]}, "run_times": {"this_property": ["Our DFT code, r²SCAN single point with density of states (11 atoms, 9×9×9 k-mesh, 17×17×17 k-mesh for the density of states): 69 s on 16 vCPUs (AMD EPYC)."]}}